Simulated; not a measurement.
{"formula": "K2Zn3O4", "space_group": "C2/c", "property": "lattice thermal conductivity", "of": {"temperature_K": 600}, "method": {"name": "the phonons' Boltzmann equation with three-phonon, four-phonon and isotope scattering, and wave-like tunnelling between branches, on forces from r²SCAN", "program": "The DFT code, phono3py 4.13 and FourPhonon 1.3, with our own scripts for the force constants", "known_error": "In our tests near 300 K, some in PBEsol, crystals that were too anharmonic for this method or had imaginary modes came out at 0.3 to 4 times the measured value."}, "notes": ["The crystal is taken as perfectly ordered, and any mixing of its elements on one kind of site, as in a solid solution, would usually lower the conductivity, and greatly if their masses differ widely.", "An element's sites are numbered in the order in which the structure lists them.", "Wavevectors q are in the reciprocal axes of the conventional cell.", "The remaining notes are on the crystal's structure and ground state.", "The gap of an oxide of Zn, Cd, In or tetravalent Sn in r²SCAN is often half the real one."], "caution": "Some of these results are doubtful; see the notes after them.", "values": {"conductivity_W_per_m_K": null}, "structure": {"cell": {"a": 14.745, "b": 6.359, "c": 5.707, "beta": 102.75}, "sites": [["K", "8f", 0.1185, 0.1218, 0.4875], ["Zn", "4e", 0, 0.5188, 0.25], ["Zn", "8f", 0.1914, 0.3829, 0.0853], ["O", "8f", 0.0584, 0.3221, 0.0436], ["O", "8f", 0.2363, 0.376, 0.7833]], "relaxed_in": "r²SCAN", "starting_structure": "a calculated one from the Materials Project"}, "ground_state": {"method": "r²SCAN", "program": "dft", "energy_above_hull_meV_per_atom": 0, "magnetic_order": "none"}, "notes_on_the_results": {"notes": ["The conductivity isn't settled, since in displacements as large as thermal motion's at 600 K the cubic forces are 33.5% of the harmonic ones, and we trust force constants of the lattice at rest only up to 30%. Its phonons' widths are on average 6.5% of their frequencies. The fitted force constants give no imaginary phonon.", "The solution itself came to 1.51 W/(m K), as a mean over directions. That and the figures below may be far off, and count as no values. In our tests, crystals that were too anharmonic mostly came out at 0.4 to 0.9 times their measured conductivities, but CuI at 4 times. The force constants were fitted to the forces in 78 randomly displaced supercells, with Born charges found by perturbation theory with r²SCAN.", "By direction, the solution came to 1.24 W/(m K) along a, 1.37 along b and 1.93 along c.", "The heat capacity is 2.73 MJ/(m³ K). In displacements as large as classical thermal motion's, the cubic forces are 33% of the harmonic ones. The strongest bonds set that figure, which says little of a loosely held atom. Over all the modes, most of which carry little heat, the phonons' widths are on average 6.5% of their frequencies. Four-phonon collisions make 16% of the scattering of those that carry the heat.", "Half of the heat is carried by phonons below 53 cm⁻¹, and nine tenths below 188, in a spectrum that reaches 639. Half is carried by free paths of over 6.6 nm, in modes that hold 1.0% of the heat capacity. Half is carried by phonons that are faster than 2.3 km/s, and half by those that live longer than 2.8 ps. These medians follow whichever modes still carry the heat, so more scattering can raise them.", "By frequency, in steps of 50 cm⁻¹ from zero, the shares of the heat are 45, 30, 10, 6, 3, 1 and 1%, with 4% above 350. By branch, counted from the lowest at each wavevector, the first 6 carry 25, 23, 22, 2, 2 and 1%, and the other 48 together 25%.", "These are the 8 modes with the largest shares of the heat on this mesh of 378 wavevectors, each with its number of equivalent wavevectors, its frequency, speed and lifetime, and their joint share: branch 3 at q = (0, 0, 1/9), ×2, 34 cm⁻¹, 5.0 km/s, 13 ps, 4.2%; branch 1 at q = (0, 1/7, 0), ×2, 18 cm⁻¹, 2.4 km/s, 22 ps, 2.0%; branch 1 at q = (0, 1/7, 1/9), ×4, 25 cm⁻¹, 2.4 km/s, 14 ps, 1.9%; branch 1 at q = (1/3, 0, 0), ×2, 18 cm⁻¹, 2.4 km/s, 19 ps, 1.8%; branch 3 at q = (0, 1/7, 1/9), ×4, 50 cm⁻¹, 4.6 km/s, 3.2 ps, 1.8%; branch 3 at q = (0, 1/7, 0), ×2, 34 cm⁻¹, 4.1 km/s, 6.5 ps, 1.7%; branch 1 at q = (1/3, 1/7, 0), ×4, 26 cm⁻¹, 2.4 km/s, 11 ps, 1.7%; branch 1 at q = (0, 0, 1/9), ×2, 15 cm⁻¹, 2.3 km/s, 25 ps, 1.7%. The modes nearest Γ also stand for the longer waves that the mesh misses, so their shares, and those of the lowest frequencies, depend on the mesh. The four-phonon rates are sampled at random, so the lifetime and share of a mode that is scattered mostly that way can be far off.", "It would be 14% higher without four-phonon scattering, the same with one isotope of each element, and the same by relaxation times, which treat every collision as resisting the flow. Tunnelling between modes gives 32% of it, or 0.48 W/(m K), which is left out of the shares of the heat above. Our own correction for the longest sound waves, which phono3py's mesh samples poorly, gives 9% of the conductivity. In grains of 100 nm, whose walls scatter every phonon, it is 1.38 W/(m K), or 91% as much. That includes 0.48 W/(m K) of tunnelling, which was calculated again with the walls' scattering added to the modes' widths. Of the heat in those grains, tunnelling aside, half is carried below 59 cm⁻¹ and nine tenths below 206, and the lowest three branches carry 66%. With tunnelling, the conductivity within such a grain is 1.14 W/(m K) along a, 1.26 along b and 1.76 along c. Tunnelling isn't calculated again for the mean values without four-phonon scattering and with one isotope of each element, but is held at 0.48 W/(m K).", "By the fitted force constants, the lowest optical mode at Γ is 83 cm⁻¹, with 45% of its kinetic energy on K and 45% on Zn (33% on Zn2 and 12% on Zn1); and the lowest mode of the waves that double the cell, at the zone-boundary point q = (1, 0, 0), is 47 cm⁻¹, moving the atoms mostly along b, with 52% of its kinetic energy on Zn (52% on Zn2), 32% on K and 16% on O (15% on O2). A mode can be low because its atoms are heavy, so these shares needn't show which atom is held most loosely.", "At 600 K its phonons are strongly damped. Heat then also shifts their frequencies, which is left out, and can change the value by a third or more.", "A separate calculation of its harmonic spectrum, by frozen waves, found no imaginary mode at its own wavevectors."]}, "run_times": {"this_property": ["Drawing of randomly displaced supercells: 2 s on 4 vCPUs (AMD EPYC).", "r²SCAN single point, 78 runs: from 8 s (54 atoms, 2×2×2 k-mesh) to 28 s (90 atoms, 12 k-points) on 16 vCPUs, summing to 19 min.", "r²SCAN single point, 4 runs (54 atoms, 6 k-points): 19 to 25 s each on 4 vCPUs (AMD EPYC), summing to 89 s.", "r²SCAN DFPT permittivity and Born charges with their ground state (18 atoms, 60 k-points, further k-points of its own for the field's response): 50 s on 16 vCPUs (AMD EPYC).", "phono3py and FourPhonon, phonon Boltzmann transport with three-phonon scattering and randomly sampled four-phonon processes, after a fit of force constants to given forces (18 atoms, 378 three-phonon q-points): 6.0 min on 16 vCPUs (Intel Xeon).", "Together these used 6.9 vCPU-hours."]}}